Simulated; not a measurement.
{"formula": "Pd8Pt2Cu", "space_group": "C2/m", "property": "relaxed structure and formation energy", "method": {"name": "r²SCAN", "program": "dft", "known_error": "On alloys and other crystals with few anions or none in our tests, it missed measured formation enthalpies by 0.05 eV per atom and volumes by 1.5% on average. Its competing phases and elements may have used any of our builds. Put on one zero, their energies agreed within 0.13 meV per atom in nine of ten, but about one magnetic run in fifty ended in another state."}, "notes": ["A learned potential took the relaxation's first steps, and DFT finished it. No distortion of lower symmetry was looked for, except any that an order of spins or orbitals brings, so the crystal may be unstable against one.", "The values with spin–orbit coupling rest on a further run, with no atom moved and the spins started along c. All the others leave it out.", "The hull is built from a list of measured and predicted phases of these elements, in the same method. Most of those were relaxed by a learned potential and then loosely by DFT, which in a few left the potential's cell as it was.", "In our tests the cohesive energies of 22 transition metals missed by 0.4 eV per atom on average, and a compound carries its elements' errors in proportion.", "The states at the Fermi level are averaged over about 0.1 eV.", "A label such as Pd1 counts that element's sites, in the structure's order.", "The formation energy is relative to fcc Pd (ferromagnetic in r²SCAN, unlike the real metal; the moments lower that metal by about 10 meV per Pd atom), fcc Pt and fcc Cu.", "Our list of phases has no other structure of this formula, so none was compared."], "caution": "Some of these results are doubtful; see the notes after them.", "structure": {"cell": {"a": 14.025, "b": 3.895, "c": 6.133, "beta": 105.08}, "sites": [["Pd", "4i", 0.0894, 0, 0.4465], ["Pd", "4i", 0.18, 0, 0.9088], ["Pd", "4i", 0.3659, 0, 0.8236], ["Pd", "4i", 0.4559, 0, 0.2691], ["Pt", "4i", 0.2745, 0, 0.3664], ["Cu", "2a", 0, 0, 0]], "relaxed_in": "r²SCAN", "before_relaxation": {"source": "a calculated one from the Alexandria database", "space_group": "C2/m", "cell": {"a": 14.135, "b": 3.946, "c": 6.219, "beta": 105.53}, "sites": [["Pd", "4i", 0.0897, 0, 0.4473], ["Pd", "4i", 0.1802, 0, 0.909], ["Pd", "4i", 0.3656, 0, 0.823], ["Pd", "4i", 0.4559, 0, 0.2695], ["Pt", "4i", 0.2746, 0, 0.3665], ["Cu", "2a", 0, 0, 0]]}}, "values": {"formation_energy_eV_per_atom": -0.033, "energy_above_hull_meV_per_atom": 16, "cohesive_energy_eV_per_atom": 4.4, "band_gap_eV": 0.0, "states_at_fermi_level_per_eV_per_atom": 1.4, "unenhanced_sommerfeld_coefficient_mJ_per_K2_per_mol_of_atoms": 3.29, "density_g_per_cm3": 13.4, "volume_Å3_per_atom": 14.71, "magnetic_order": "ferromagnetic", "kind_of_order_is_decided_in_this_method": false, "net_moment_μB_per_formula_unit": 2.43, "formation_energy_with_spin_orbit_eV_per_atom": -0.037, "band_gap_with_spin_orbit_eV": 0.0, "dimensions_of_bonding": 3, "is_polar": false, "nearest_neighbours_Å": {"Pd–Cu": 2.7, "Pd–Pd": 2.7, "Pt–Pt": 2.75}, "neighbours": {"Pd1": "1 Cu at 2.70 Å, 8 Pd at 2.72 to 2.80 Å and 3 Pt (2 at 2.76 and 1 at 2.77 Å) [cuboctahedron]", "Pd2": "1 Cu at 2.72 Å, 8 Pd at 2.73 to 2.79 Å and 3 Pt (2 at 2.76 and 1 at 2.77 Å) [cuboctahedron]", "Pd3": "7 Pd (2 at 2.70, 4 at 2.73 and 1 at 2.79 Å), 2 Cu at 2.73 Å and 3 Pt (1 at 2.76 and 2 at 2.80 Å) [cuboctahedron]", "Pd4": "9 Pd at 2.70 to 2.80 Å, 2 Cu at 2.73 Å and 1 Pt at 2.76 Å [cuboctahedron]", "Pt": "2 Pt at 2.75 Å and 10 Pd (6 at 2.76, 2 at 2.77 and 2 at 2.80 Å) [cuboctahedron]", "Cu": "12 Pd (2 at 2.70, 2 at 2.72 and 8 at 2.73 Å) [cuboctahedron]"}, "shortest_distances_of_other_pairs_Å": {"Cu–Cu": 3.9, "Pt–Cu": 3.92}, "lowest_mixture_of_other_formulas": [{"formula": "Pd5Pt2Cu", "space_group": "Immm", "share_of_atoms": 0.727, "formation_energy_eV_per_atom": -0.067, "structure_is_by_analogy": true}, {"formula": "Pd", "share_of_atoms": 0.273}], "energy_above_that_mixture_meV_per_atom": 16}, "notes_on_the_results": {"notes": ["The relaxed crystal is itself among the listed phases, one from Alexandria.", "The magnetic order is undecided, since the lowest states are too close to rank with confidence. DFT often gives a metal weak moments that the real one lacks, so this one's may not be real.", "Its states at the Fermi level have no value with spin–orbit coupling, since the ground state and the further runs with it and without it don't all have the same net moment, which may or may not be the coupling's doing.", "The moments vanish in a run with spin–orbit coupling, so the magnetic order that is given may exist only without it."]}, "run_times": {"relaxation_and_ground_state": ["The learned potential PET-MAD, first guess at the structure, which DFT may not use (11 atoms): 10 s on 4 vCPUs (Intel Xeon).", "r²SCAN single point, 2 runs (11 atoms): 18 s (200 k-points, light settings) and 21 s (72 k-points, spin-polarised) on 4 vCPUs (AMD EPYC).", "r²SCAN single point, 11 runs (11 atoms): from 11 s to 39 s (both of those: 200 k-points, spin-polarised, light settings) on 16 vCPUs (AMD EPYC), summing to 3.6 min.", "r²SCAN relaxation, 2 runs (11 atoms, 240 k-points, 5 steps): 15 s and 28 s (spin-polarised) on 16 vCPUs (AMD EPYC).", "r²SCAN single point with band energies (11 atoms, 600 k-points, bands at 372 k-points, spin-polarised): 50 s on 16 vCPUs (AMD EPYC).", "r²SCAN single point with density of states (11 atoms, 135 k-points, 1,080-point k-mesh for the density of states, spin-polarised): 24 s on 16 vCPUs (AMD EPYC).", "r²SCAN+SOC single point with density of states, 2 runs (11 atoms, 135 k-points, 1,080-point k-mesh for the density of states): 1.7 to 1.9 min each on 16 vCPUs (AMD EPYC).", "r²SCAN+SOC single point with density of states (11 atoms, 135 k-points, 1,080-point k-mesh for the density of states): 14 min on 32 vCPUs (AMD EPYC).", "Together these used 10 vCPU-hours."]}}